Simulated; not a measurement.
{"formula": "RbBiCr4O14", "space_group": "P2_1/c", "property": "effective masses", "method": {"name": "r²SCAN without spin–orbit coupling or phonons, as the bare bands' conductivity masses, averaged over each edge's carriers at 300 K", "program": "The DFT code and BoltzTraP2 26.3.1"}, "notes": ["A carrier's mass is the harmonic mean over directions.", "The distance to the next band is the least at one k-point, among the states within 0.1 eV of the edge.", "A density-of-states mass gives the effective density of states at 300 K, and can lie under the conductivity mass where a band isn't parabolic.", "Spin–orbit coupling on its heavy atoms can change the masses markedly.", "Values are capped at 50 mₑ. A heavier mass is only rough, and the interpolation's noise can make it far too light.", "Coordinates of k are in the reciprocal axes of the conventional cell."], "caution": "Some of these results are doubtful; see the notes after them.", "structure": {"cell": {"a": 8.88, "b": 17.04, "c": 8.3, "beta": 91.71}, "sites": [["Rb", "4e", -0.0029, 0.1234, 0.2639], ["Bi", "4e", 0.4913, 0.1245, 0.2911], ["Cr", "4e", 0.2341, 0.0518, 0.6315], ["Cr", "4e", 0.2695, 0.7033, 0.8377], ["Cr", "4e", 0.2846, 0.1845, 0.9159], ["Cr", "4e", 0.2984, 0.5589, 0.5871], ["O", "4e", 0.0566, 0.0476, 0.6387], ["O", "4e", 0.1267, 0.7066, 0.9466], ["O", "4e", 0.126, 0.2217, 0.8736], ["O", "4e", 0.1637, 0.5176, 0.4907], ["O", "4e", 0.2243, 0.6444, 0.6706], ["O", "4e", 0.2794, 0.1, 0.4705], ["O", "4e", 0.3035, 0.5369, 0.1335], ["O", "4e", 0.2933, 0.1607, 0.1086], ["O", "4e", 0.308, 0.7071, 0.2755], ["O", "4e", 0.3096, 0.1007, 0.7994], ["O", "4e", 0.3663, 0.5016, 0.7269], ["O", "4e", 0.4099, 0.6643, 0.9348], ["O", "4e", 0.4172, 0.2449, 0.8711], ["O", "4e", 0.4299, 0.5839, 0.4642]], "relaxed_in": "r²SCAN", "starting_structure": "a measured one from the Crystallography Open Database"}, "values": {"electron_mass_mₑ": 13, "electron_masses_by_direction_mₑ": {"along b": 6.3, "along c": 18, "along a": "over 50"}, "electron_density_of_states_mass_mₑ": 9.7, "effective_density_of_conduction_states_at_300_K_per_cm3": 7.6e+20, "conduction_bottom_at": "zone-boundary point k = (0.5, 0, 0)", "distance_to_the_next_conduction_band_eV": 0.0, "hole_mass_mₑ": 12, "hole_masses_by_direction_mₑ": {"at 4° from c": 5.9, "at 4° from the normal to the bc plane": 17, "along b": "over 50"}, "hole_density_of_states_mass_mₑ": 9.4, "effective_density_of_valence_states_at_300_K_per_cm3": 7.3e+20, "valence_top_at": "zone-boundary point k = (0.5, 0.5, −0.5)", "distance_to_the_next_valence_band_eV": 0.0}, "ground_state": {"method": "r²SCAN", "program": "dft", "energy_above_hull_meV_per_atom": 1, "magnetic_order": "none"}, "notes_on_the_results": {"notes": ["Electrons, whose edge lies at the zone-boundary point k = (0.5, 0, 0): 6.32 mₑ along b, 17.6 along c and 130 along a, with a harmonic mean of 13.5. Their density-of-states mass, with all bands and valleys, is 9.75 mₑ. At the edge's own wavevector, the next band lies 0.09 eV higher. Among the states within 0.1 eV of the edge, that vertical distance falls to zero.", "Holes, whose edge lies at the zone-boundary point k = (0.5, 0.5, −0.5): 5.90 mₑ at 4° from c, 17.1 at 4° from the normal to the bc plane and 50 along b, with a harmonic mean of 12.1. Their density-of-states mass, with all bands and valleys, is 9.43 mₑ. Two bands meet at the edge, to within 5 meV.", "The remaining notes are on the crystal's structure and ground state.", "Without spin–orbit coupling, a wide gap in r²SCAN of an oxide of Bi is typically within about 10% of the measured edge of absorption."], "on_the_method": {"known_error": "We have no test on bands as narrow as its electrons' and holes', whose masses depend strongly on the functional, and whose real carriers often hop as small polarons."}}, "run_times": {"this_property": ["r²SCAN single point with band energies, 8 runs (80 atoms, 8 k-points): from 14 s (bands at 2 k-points) to 4.9 min (bands at 160 k-points) on 16 vCPUs, summing to 16 min.", "BoltzTraP2, band interpolation and Boltzmann transport (80 atoms, 30 bands, 164 irreducible k-points): 4 s on 4 vCPUs (AMD EPYC).", "Together these used 4.4 vCPU-hours."]}}